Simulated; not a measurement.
{"formula": "ScRh", "space_group": "Pm-3m", "property": "relaxed structure and ground state", "method": {"name": "MS2", "program": "VASP 6.6.1", "in_general": "The crystal is relaxed with density functional theory in VASP, a plane-wave PAW code, using MS2, a meta-GGA functional, with spin. DFT starts from a learned potential's guess (PET-MAD or PET-OMat) where that lies near the starting structure, and from the starting structure too where the guess goes far. A few collinear magnetic orders are tried wherever a moment survives, and the relaxation keeps the starting symmetry unless such an order lowers it. All this is at 0 K, for perfectly ordered crystals, without zero-point energy, spin–orbit coupling, a Hubbard U or long-range dispersion forces. VASP gives the energies, forces and stresses, and our own optimiser moves the atoms and the cell, with the stress corrected for the finite cutoff. In our tests, runs on one structure settled in states up to 0.17 eV per atom apart, and volumes were up to 8% too small."}, "structure": {"cell": {"a": 3.206}, "sites": [["Sc", "1a", 0, 0, 0], ["Rh", "1b", 0.5, 0.5, 0.5]], "relaxed_in": "MS2", "starting_structure": "a measured one from the Crystallography Open Database", "before_relaxation": {"space_group": "Pm-3m", "cell": {"a": 3.204}, "sites": [["Sc", "1a", 0, 0, 0], ["Rh", "1b", 0.5, 0.5, 0.5]]}}, "values": {"volume_Å3_per_atom": 16.48, "density_g_per_cm3": 7.45, "formation_energy_eV_per_atom": -0.992, "band_gap_eV": 0.0, "magnetic_order": "none"}, "measured": ["Measured at an unlisted temperature: a = 3.204 Å (Dwight et al., Acta Crystallographica 18, 835, 1965; COD 2310892). The relaxed volume is 0.2% larger."], "notes_on_the_results": {"notes": ["Relaxed ScRh: space group Pm-3m, 2 atoms in the primitive cell, 16.48 Å³ per atom, 7.45 g/cm³", "Neighbours: Sc has 8 Rh at 2.78 Å and 6 Sc at 3.21 Å. Rh has 8 Sc at 2.78 Å and 6 Rh at 3.21 Å.", "Formation energy: −0.992 eV per atom, from hcp Sc (space group P6_3/mmc, ferromagnetic in MS2, unlike the real metal) and fcc Rh (space group Fm-3m).", "Magnetism: no moments. No lower state came from starting with parallel spins.", "Band gap (MS2): none, so it is a metal. Its electrons could fill whole bands, but these overlap the next by at least 1.10 eV. The density of states at the Fermi level, averaged over about 0.1 eV, is 0.24 per eV per atom."]}, "run_times": {"this_calculation": ["VASP, MS2 single point, 3 runs (2 atoms, light settings): from 22 s (128 k-points, spin-polarised) to 34 s (1,372 k-points, spin-polarised) on 4 vCPUs (AMD EPYC), summing to 87 s.", "The learned potential PET-OMat, finite-difference Hessian to precondition DFT's relaxation, 2 runs (2 atoms): 7 to 9 s each on 4 vCPUs (AMD EPYC).", "VASP, MS2 relaxation, 2 runs (2 atoms, 3 steps): 91 s (1,372 k-points) and 2.3 min (3,456 k-points) on 4 vCPUs (AMD EPYC).", "VASP, MS2 single point with band energies (2 atoms, 1,372 k-points, bands at 140 k-points): 54 s on 4 vCPUs (AMD EPYC).", "Together these used 26 vCPU-minutes."]}}